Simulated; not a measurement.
{"material": "amorphous SiO₂/largely crystalline HfO₂ with an oxide layer of 75% Lu and 25% P", "family": "dipole layers between amorphous silica and largely crystalline hafnia", "design": {"dopant": "Lu", "codopant": "P", "share": 25}, "added_cations_1e14_per_cm2": {"Lu": 5.44, "P": 1.81}, "method": "Learned potentials made this structure. NEP89 quenched the two films, and PET-MAD relaxed them, and then, with every mass set to 25 u, melted the middle of the stack at 5000 K, held it at 3200 K for 4.5 ps, cooled it to 1400 K in 9 ps and then to 100 K, and relaxed it. r²SCAN at 500 eV (PAW, Γ point, dipole correction) then relaxed it for up to 12 steps, towards 0.12 eV/Å. Atoms tagged 0 stayed where the potentials put them, and those tagged 2 moved as one body. The undoped stacks' and crystalline oxides' values were calculated beforehand in the DFT code, with the same PAW files. A threshold shift is the vacuum step of a blank, which is the same stack with a layer of HfO₂, less this stack's. In trials with P alone, no chain of bonds joined the silica to the hafnia in 3 of 16 cells. The shift of such a cell is that of two separate faces with the oxide between them, and not of a bonded gate stack.", "check_against_measurements": "This method missed its check: for six elements, differences between mean shifts were 0.32 V off, where 0.25 was allowed and predicting no change gives 0.44. That supports a large change's direction, and not its size. The other quantities are unchecked. No measured shift was compared for Lu. No measured shift was compared for P.", "limits": "There is no silicon channel, gate metal or fixed charge, and the layer was put at the interface by hand. The potentials have no explicit long-range electrostatics. PET-MAD's energies favour large dipoles more than r²SCAN's do, so it probably exaggerates differences between layers. The slab's free faces can set its gap. The melt's height is fixed by an assumed volume for each oxide, which the added thickness mostly repeats.", "note": "This is one small glass. Its step scatters from glass to glass by 0.6 to 1.2 V, depending on the layer, so only the mean of many is a prediction. A state's shares are as the DFT code divides it among the atoms, and another division would give other shares.", "zero_of_the_shifts": "The blank only adds HfO₂ to HfO₂, which should shift nothing, yet its vacuum step lies 0.26 ± 0.05 V from that of the stack with no layer, for an unknown cause. So the zero of these shifts is unsure by about that much, and those from the blank were mostly more negative than the measured ones.", "threshold_shift_of_all_cells_V": {"mean": -0.301, "standard_error": 0.088, "cells": 125, "mean_from_the_stack_with_no_layer": -0.046}, "r2SCAN": {"vacuum_step_hafnia_less_silica_eV": -0.209, "slab_gap_eV": 3.707, "highest_filled_state_shares": {"Si": 0.0, "O": 0.93, "Hf": 0.06, "Lu": 0.01, "P": 0.0}, "lowest_empty_state_shares": {"Si": 0.24, "O": 0.66, "Hf": 0.04, "Lu": 0.06, "P": 0.0}, "threshold_shift_V": -1.264, "largest_force_left_eV_per_angstrom": 0.113, "dopants": {"Lu": {"effective_coordination_number": 5.08, "oxygen_bond_angstrom": 2.205, "share_of_its_oxygens_on_Si": 0.56, "share_of_its_oxygens_on_Hf": 0.52}, "P": {"effective_coordination_number": 3.97, "oxygen_bond_angstrom": 1.535, "share_of_its_oxygens_on_Si": 0.0, "share_of_its_oxygens_on_Hf": 0.62}}, "Si_O_Si_bridges": 39, "oxygens_on_one_Si": 18, "O_O_bonds": 0}, "structure_from_the_learned_potentials": {"cell_angstrom": [10.5, 10.5, 29.0], "elements": "Si Si O O O O O Si O O Si O O O Si O O O Si O O Si Si O O O O Si O O O O Si O Si O Si O Si O O O O O Si O Si Si Si O O Si Si O O O O O O Si O O O O O Si O Si Si O Si O O O O Hf O Hf Hf Hf O O O O O O Hf Hf Hf O O O Hf Hf Hf O O O O O Hf O O O O Hf Hf O O Hf O Hf O O O Hf Hf O O O Hf Hf O O Hf O Hf Hf O Hf O Hf O O O O O O O O O O O O O Lu O Lu Lu O P O P O O O Lu O O O O O O Lu Lu O", "tags": "0001110101000000110010010001101100011110110111111000000001011011000101102221221221121121121221121121222211112222121212121211112221221111111122221111111111111111111111", "positions_angstrom": [[7.484, 8.54, 6.131], [7.099, 0.85, 6.12], [1.597, 6.34, 5.789], [7.849, 7.363, 10.412], [5.468, 2.75, 11.939], [8.808, 9.521, 11.54], [4.735, 9.194, 8.798], [1.595, 7.83, 11.029], [6.748, 2.186, 5.253], [0.34, 0.696, 10.84], [2.865, 2.581, 6.256], [6.34, 3.605, 7.364], [8.898, 7.745, 6.178], [1.711, 3.65, 5.819], [1.023, 4.974, 6.43], [5.766, 0.5, 7.019], [3.068, 2.27, 12.892], [7.852, 4.947, 11.958], [5.43, 6.338, 5.895], [4.28, 2.982, 5.616], [8.168, 1.16, 15.221], [6.027, 9.98, 8.27], [9.657, 0.68, 7.95], [9.957, 3.018, 11.546], [5.428, 6.012, 7.51], [2.886, 7.628, 7.746], [1.308, 4.886, 8.032], [4.182, 1.792, 11.748], [1.531, 6.324, 10.317], [9.919, 5.189, 6.239], [6.76, 9.968, 9.836], [1.528, 4.098, 14.138], [6.574, 5.019, 8.147], [10.076, 2.051, 8.744], [5.82, 3.424, 5.823], [1.514, 3.047, 10.044], [7.388, 8.879, 10.913], [8.355, 5.523, 16.536], [3.042, 3.482, 13.997], [6.456, 7.503, 5.465], [3.758, 1.858, 10.194], [9.63, 5.282, 9.923], [7.07, 8.876, 7.679], [2.946, 8.384, 10.202], [6.673, 1.615, 14.892], [6.305, 5.093, 9.69], [8.649, 6.042, 11.034], [5.651, 7.371, 13.016], [9.996, 9.891, 10.459], [3.097, 2.569, 7.856], [2.08, 8.963, 5.66], [1.762, 10.338, 6.49], [2.645, 7.499, 6.141], [8.332, 1.097, 7.14], [2.472, 10.2, 7.934], [7.482, 9.965, 5.319], [10.321, 6.966, 8.189], [0.412, 8.614, 10.276], [4.007, 6.961, 5.452], [0.485, 5.814, 9.161], [4.548, 8.216, 13.858], [2.395, 1.121, 5.735], [9.316, 10.039, 9.008], [3.612, 4.474, 9.643], [0.201, 0.15, 6.819], [9.241, 6.435, 7.068], [7.943, 5.784, 7.759], [0.146, 2.259, 10.323], [3.154, 8.936, 8.668], [1.52, 8.096, 12.585], [2.992, 3.041, 9.395], [5.884, 4.93, 5.167], [5.569, 4.198, 21.816], [5.572, 7.698, 21.81], [8.097, 0.705, 22.011], [0.679, 0.978, 19.266], [8.094, 7.703, 22.008], [4.313, 0.698, 23.394], [8.154, 0.78, 19.758], [9.562, 4.201, 23.406], [2.843, 7.695, 22.001], [0.9, 1.65, 15.447], [4.571, 2.837, 19.464], [0.322, 0.711, 21.812], [8.288, 4.02, 18.831], [9.788, 9.921, 19.578], [4.314, 4.196, 23.399], [1.326, 3.468, 16.363], [4.052, 10.078, 13.866], [5.603, 2.45, 23.774], [5.106, 6.314, 11.894], [0.318, 4.198, 21.823], [9.563, 7.701, 23.395], [6.342, 4.225, 19.568], [10.135, 4.265, 19.677], [3.163, 2.444, 23.828], [7.29, 9.317, 20.163], [8.301, 8.583, 14.962], [0.354, 9.453, 23.757], [4.56, 9.319, 19.732], [1.731, 9.449, 22.29], [0.321, 7.697, 21.812], [2.847, 0.701, 22.003], [3.164, 9.446, 23.815], [4.46, 5.67, 19.639], [3.779, 0.549, 19.898], [4.414, 2.656, 17.31], [5.989, 4.024, 17.628], [8.413, 5.956, 23.827], [9.566, 0.702, 23.397], [5.574, 0.708, 21.814], [1.727, 2.448, 22.302], [1.956, 2.421, 20.195], [5.602, 9.449, 23.761], [5.805, 7.51, 17.683], [6.979, 5.951, 22.299], [3.036, 4.279, 19.665], [8.094, 4.202, 22.02], [9.582, 6.181, 19.676], [3.164, 5.951, 23.825], [8.902, 8.02, 19.603], [6.981, 9.453, 22.298], [6.938, 2.344, 20.252], [2.642, 10.321, 15.352], [6.054, 4.398, 12.903], [2.827, 4.015, 17.689], [4.312, 7.696, 23.389], [1.726, 5.946, 22.302], [8.416, 9.452, 23.826], [5.386, 7.504, 19.546], [0.353, 5.953, 23.773], [6.979, 2.452, 22.304], [1.497, 5.392, 20.082], [5.677, 0.538, 14.234], [3.464, 1.05, 18.01], [1.988, 10.13, 20.029], [6.926, 6.17, 20.162], [8.522, 8.269, 17.703], [0.383, 2.897, 18.034], [9.667, 2.109, 20.083], [8.415, 2.451, 23.833], [5.602, 5.95, 23.766], [0.355, 2.448, 23.776], [2.843, 4.197, 22.017], [8.236, 1.076, 17.84], [7.9, 3.056, 16.948], [9.685, 3.853, 15.372], [7.133, 7.231, 16.119], [4.523, 6.195, 9.873], [0.762, 10.499, 17.25], [1.21, 0.192, 15.768], [6.814, 3.156, 14.306], [9.733, 5.344, 15.918], [4.167, 0.19, 12.034], [6.006, 1.853, 16.373], [9.972, 6.228, 14.694], [9.953, 8.143, 13.625], [4.219, 4.507, 13.711], [6.453, 8.569, 12.193], [6.451, 6.407, 14.056], [0.243, 9.751, 15.001], [0.429, 5.357, 16.86], [3.26, 2.87, 15.529], [8.959, 10.02, 16.404], [10.073, 4.415, 13.07], [9.736, 6.517, 12.166]]}, "structure_after_r2SCAN": {"cell_angstrom": [10.5, 10.5, 29.0], "elements": "Si Si O O O O O Si O O Si O O O Si O O O Si O O Si Si O O O O Si O O O O Si O Si O Si O Si O O O O O Si O Si Si Si O O Si Si O O O O O O Si O O O O O Si O Si Si O Si O O O O Hf O Hf Hf Hf O O O O O O Hf Hf Hf O O O Hf Hf Hf O O O O O Hf O O O O Hf Hf O O Hf O Hf O O O Hf Hf O O O Hf Hf O O Hf O Hf Hf O Hf O Hf O O O O O O O O O O O O O Lu O Lu Lu O P O P O O O Lu O O O O O O Lu Lu O", "tags": "0001110101000000110010010001101100011110110111111000000001011011000101102221221221121121121221121121222211112222121212121211112221221111111122221111111111111111111111", "positions_angstrom": [[7.484, 8.54, 6.131], [7.099, 0.85, 6.12], [1.597, 6.34, 5.789], [7.855, 7.417, 10.283], [5.575, 2.656, 11.854], [8.844, 9.52, 11.489], [4.735, 9.194, 8.798], [1.614, 7.825, 11.01], [6.748, 2.186, 5.253], [0.376, 0.683, 10.812], [2.865, 2.581, 6.256], [6.34, 3.605, 7.364], [8.898, 7.745, 6.178], [1.711, 3.65, 5.819], [1.023, 4.974, 6.43], [5.766, 0.5, 7.019], [3.081, 2.366, 12.648], [7.908, 4.996, 11.841], [5.43, 6.338, 5.895], [4.28, 2.982, 5.616], [8.22, 1.2, 14.92], [6.027, 9.98, 8.27], [9.657, 0.68, 7.95], [9.95, 3.011, 11.49], [5.428, 6.012, 7.51], [2.886, 7.628, 7.746], [1.308, 4.886, 8.032], [4.247, 1.759, 11.648], [1.536, 6.318, 10.3], [9.919, 5.189, 6.239], [6.775, 10.031, 9.8], [1.601, 4.237, 13.889], [6.574, 5.019, 8.147], [10.076, 2.051, 8.744], [5.82, 3.424, 5.823], [1.56, 2.998, 10.042], [7.41, 8.915, 10.845], [8.399, 5.66, 16.265], [3.092, 3.583, 13.733], [6.456, 7.503, 5.465], [3.872, 1.835, 10.082], [9.64, 5.267, 9.873], [7.07, 8.876, 7.679], [2.971, 8.356, 10.184], [6.716, 1.658, 14.687], [6.286, 5.091, 9.683], [8.658, 6.11, 10.927], [5.712, 7.382, 12.917], [10.036, 9.887, 10.417], [3.097, 2.569, 7.856], [2.08, 8.963, 5.66], [1.762, 10.338, 6.49], [2.645, 7.499, 6.141], [8.332, 1.097, 7.14], [2.472, 10.2, 7.934], [7.482, 9.965, 5.319], [10.321, 6.966, 8.189], [0.47, 8.628, 10.215], [4.007, 6.961, 5.452], [0.494, 5.813, 9.146], [4.642, 8.196, 13.822], [2.395, 1.121, 5.735], [9.327, 10.018, 8.982], [3.613, 4.472, 9.644], [0.201, 0.15, 6.819], [9.241, 6.435, 7.068], [7.943, 5.784, 7.759], [0.174, 2.244, 10.306], [3.154, 8.936, 8.668], [1.57, 8.13, 12.55], [3.032, 3.025, 9.392], [5.884, 4.93, 5.167], [5.63, 4.395, 21.466], [5.632, 7.895, 21.46], [8.158, 0.901, 21.66], [0.693, 1.133, 18.991], [8.155, 7.9, 21.657], [4.374, 0.895, 23.043], [8.18, 0.956, 19.44], [9.623, 4.397, 23.055], [2.904, 7.892, 21.65], [0.985, 1.792, 15.171], [4.646, 3.026, 19.131], [0.383, 0.908, 21.462], [8.364, 4.207, 18.489], [9.797, 10.082, 19.269], [4.375, 4.393, 23.049], [1.406, 3.603, 16.114], [4.103, 10.048, 13.772], [5.664, 2.647, 23.423], [5.15, 6.398, 11.759], [0.379, 4.395, 21.472], [9.624, 7.898, 23.044], [6.429, 4.437, 19.211], [10.21, 4.437, 19.35], [3.224, 2.641, 23.478], [7.294, 9.503, 19.826], [8.307, 8.71, 14.752], [0.415, 9.65, 23.406], [4.585, 9.532, 19.442], [1.792, 9.646, 21.939], [0.382, 7.894, 21.462], [2.908, 0.898, 21.653], [3.225, 9.643, 23.464], [4.542, 5.868, 19.31], [3.812, 0.762, 19.579], [4.483, 2.811, 17.016], [6.056, 4.206, 17.277], [8.474, 6.153, 23.477], [9.627, 0.899, 23.047], [5.634, 0.905, 21.464], [1.788, 2.645, 21.952], [2.032, 2.593, 19.86], [5.663, 9.646, 23.411], [5.731, 7.778, 17.34], [7.04, 6.148, 21.949], [3.127, 4.475, 19.349], [8.155, 4.398, 21.669], [9.641, 6.333, 19.433], [3.225, 6.148, 23.475], [8.915, 8.14, 19.357], [7.042, 9.65, 21.947], [6.997, 2.544, 19.9], [2.657, 10.395, 15.146], [6.118, 4.383, 12.706], [2.903, 4.19, 17.376], [4.372, 7.892, 23.039], [1.787, 6.142, 21.951], [8.476, 9.648, 23.475], [5.419, 7.737, 19.218], [0.414, 6.15, 23.423], [7.04, 2.649, 21.954], [1.571, 5.564, 19.718], [5.685, 0.61, 14.042], [3.508, 1.22, 17.683], [2.031, 10.306, 19.712], [7.016, 6.423, 19.781], [8.53, 8.355, 17.449], [0.462, 2.99, 17.732], [9.697, 2.296, 19.782], [8.476, 2.648, 23.483], [5.663, 6.146, 23.415], [0.416, 2.645, 23.426], [2.904, 4.394, 21.666], [8.338, 1.266, 17.536], [7.95, 3.222, 16.615], [9.754, 4.012, 15.131], [7.148, 7.361, 15.905], [4.483, 6.235, 9.801], [0.759, 10.631, 16.975], [1.232, 0.332, 15.509], [6.857, 3.24, 14.172], [9.795, 5.495, 15.71], [4.123, 0.162, 11.946], [6.083, 1.905, 16.178], [10.105, 6.388, 14.522], [9.939, 8.282, 13.465], [4.268, 4.598, 13.408], [6.488, 8.614, 12.122], [6.554, 6.4, 13.89], [0.254, 9.925, 14.721], [0.449, 5.464, 16.702], [3.338, 2.985, 15.249], [9.014, 10.136, 16.217], [10.142, 4.52, 12.899], [9.752, 6.643, 12.004]]}, "run_times": ["melt and quench of 2 cells with the learned potential PET-MAD, 64 runs (166 atoms): 4,031 to 7,036 s each on 4 vCPUs (AMD EPYC).", "r²SCAN relaxation, 126 runs (166 atoms): 109 to 1,159 s each on 16 vCPUs (AMD EPYC, Intel Xeon).", "HSE06 single point, 4 runs (166 atoms): 487 to 1,197 s each on 16 vCPUs (AMD EPYC, Intel Xeon)."]}